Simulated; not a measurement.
{"formula": "Ni3Se8", "space_group": "R-3", "property": "relaxed structure and formation energy", "method": {"name": "r²SCAN", "program": "dft", "known_error": "On magnetic metals in our tests, it missed measured formation enthalpies by 0.08 eV per atom and volumes by 2% on average. Its competing phases and elements may have used any of our builds. Put on one zero, their energies agreed within 0.13 meV per atom in nine of ten, but about one magnetic run in fifty ended in another state."}, "notes": ["A learned potential took the relaxation's first steps, and DFT finished it. No distortion of lower symmetry was looked for, except any that an order of spins or orbitals brings, so the crystal may be unstable against one.", "The hull is built from a list of measured and predicted phases of these elements, in the same method. Most of those were relaxed by a learned potential and then loosely by DFT, which in a few left the potential's cell as it was.", "In our tests the cohesive energies of 22 transition metals missed by 0.4 eV per atom on average, and a compound carries its elements' errors in proportion.", "The states at the Fermi level are averaged over about 0.1 eV.", "A label such as Se1 counts that element's sites, in the structure's order.", "The formation energy is relative to ferromagnetic fcc Ni and trigonal Se.", "Our list of phases has no other structure of this formula, so none was compared.", "Without a U, r²SCAN can turn an insulating sulfide or selenide with moments into a metal, as r²SCAN did GaV₄S₈ in our tests, though most such metals had no gap in HSE06 either.", "r²SCAN can give a metal moments that are too large, or that the real one lacks, and can choose the wrong order."], "caution": "Some of these results are doubtful; see the notes after them.", "structure": {"cell": {"a": 8.518, "c": 10.164}, "sites": [["Ni", "9d", 0.5, 0, 0.5], ["Se", "6c", 0, 0, 0.1173], ["Se", "18f", 0.0158, 0.2611, 0.3711]], "relaxed_in": "r²SCAN", "before_relaxation": {"source": "a calculated one, made by putting other elements into a structure from the Materials Project or the Crystallography Open Database and relaxing it with the learned potential PET-OMat", "space_group": "R-3", "cell": {"a": 8.487, "c": 10.146}, "sites": [["Ni", "9d", 0.5, 0, 0.5], ["Se", "6c", 0, 0, 0.1232], ["Se", "18f", 0.0101, 0.2621, 0.3702]]}}, "values": {"formation_energy_eV_per_atom": -0.235, "energy_above_hull_meV_per_atom": 31, "cohesive_energy_eV_per_atom": 3.34, "band_gap_eV": 0.0, "states_at_fermi_level_per_eV_per_atom": 0.38, "unenhanced_sommerfeld_coefficient_mJ_per_K2_per_mol_of_atoms": 0.9, "density_g_per_cm3": 6.3, "volume_Å3_per_atom": 19.35, "magnetic_order": "ferrimagnetic", "kind_of_order_is_decided_in_this_method": false, "net_moment_μB_per_formula_unit": 0.97, "dimensions_of_bonding": 3, "is_polar": false, "nearest_neighbours_Å": {"Se–Se": 2.36, "Ni–Se": 2.48}, "neighbours": {"Ni": "6 Se (4 at 2.48 and 2 at 2.51 Å) [NiSe₆ octahedron, angles 85 to 95°]", "Se1": "1 Se at 2.39 Å and 3 Ni at 2.51 Å", "Se2": "1 Se at 2.36 Å and 2 Ni at 2.48 Å"}, "lowest_mixture_of_other_formulas": [{"formula": "NiSe2", "space_group": "Pa-3", "share_of_atoms": 0.818, "formation_energy_eV_per_atom": -0.325, "structure_is_from": "the Materials Project"}, {"formula": "Se", "share_of_atoms": 0.182}], "energy_above_that_mixture_meV_per_atom": 31}, "notes_on_the_results": {"notes": ["Through its 6 Se, Ni shares corners with 8 Ni (Ni–Se–Ni 115 to 116°).", "The relaxed crystal is itself among the listed phases, one from Alexandria.", "The magnetic order is undecided, since most of the net moment is that of Ni spins, alone or in chains or layers, on which the other spins' couplings largely cancel, and no order was obtained that differs only in that these alternate.", "In its magnetic order, a distortion strains the crystal by up to 0.3%, which is averaged out in the structure that is given."]}, "run_times": {"relaxation_and_ground_state": ["The learned potential PET-OMat, first guess at the structure, which DFT may not use (11 atoms): 8 s on 4 vCPUs (Intel Xeon).", "r²SCAN single point, 7 runs (11 atoms): from 8 s (160 k-points, light settings) to 2.8 min (432 k-points, spin-polarised) on 4 vCPUs, summing to 6.1 min.", "r²SCAN single point, 3 runs (22 atoms, 80 k-points, spin-polarised, light settings): 18 to 54 s each on 16 vCPUs, summing to 93 s.", "r²SCAN relaxation (11 atoms, 196 k-points, spin-polarised, 6 steps): 69 s on 4 vCPUs (Intel Xeon 6975P-C).", "r²SCAN relaxation (11 atoms, 196 k-points, spin-polarised, 5 steps): 5 s on one H100 GPU.", "r²SCAN single point with band energies (11 atoms, 432 k-points, bands at 535 k-points, spin-polarised): 46 s on 16 vCPUs (AMD EPYC).", "Together these used 67 vCPU-minutes and 5 s of an H100."]}}